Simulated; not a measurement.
{"formula": "Eu2Rh3Ga9", "space_group": "Cmcm", "property": "electric field gradients and quadrupole couplings", "method": {"name": "r²SCAN", "program": "dft", "known_error": "In our tests on 74 crystals, none a known magnet or with a U, 83 quadrupole couplings lay typically 10% from the measured ones, but small ones can be far off, and in four salts with nearly degenerate d orbitals Fe's Mössbauer splittings were mostly 1.6 to 3 times too large."}, "notes": ["The gradients are for atoms at rest. Vzz is the tensor's principal value of largest size. A coupling is the size of eQVzz/h, for the isotope's tabulated quadrupole moment Q (Stone, IAEA, INDC(NDS)-0833, 2021). A site's number counts its element's sites in the structure's order.", "Spin–orbit coupling is left out, which can move the gradients at and beside Eu. In our tests it moved some heavy elements' by next to nothing, and Bi's in Bi₂Se₃ by over half.", "We haven't compared a gradient at Eu with measurement, so the known error doesn't cover it.", "The gradients are those of the magnetic state, whose order, uneven filling of the orbitals or slight distortion can give a site a gradient or an asymmetry that the structure's symmetry forbids. Where it makes a site's atoms differ, the largest is given. An NQR line leaves out the hyperfine field of that order, which would split it.", "The remaining notes are on the crystal's structure and ground state.", "r²SCAN puts Eu's filled 4f levels too high, which narrows the gap of a compound of divalent Eu or closes it, and its volume can be 5% too small. It also binds trivalent Eu too weakly, by about 0.6 eV for each Eu atom beyond its usual error, in our test against measurement.", "r²SCAN can choose the wrong magnetic order in a metal."], "caution": "Some of these results are doubtful; see the notes after them.", "structure": {"cell": {"a": 12.978, "b": 7.564, "c": 9.735}, "sites": [["Eu", "8g", 0.1648, 0.1665, 0.25], ["Rh", "4a", 0, 0, 0], ["Rh", "8e", 0.3292, 0, 0], ["Ga", "4c", 0, 0.8705, 0.25], ["Ga", "8f", 0, 0.3371, 0.0604], ["Ga", "8g", 0.1037, 0.5604, 0.25], ["Ga", "16h", 0.1645, 0.1701, 0.5728]], "relaxed_in": "r²SCAN", "starting_structure": "a calculated one from the Materials Project"}, "values": {"sites": {"Eu": {"Vzz_1e21_V_per_m2": -1.79, "asymmetry": 0.39, "isotope": "151Eu", "quadrupole_coupling_size_MHz": 39.1, "highest_NQR_line_MHz": 11.4}, "Rh1": {"Vzz_1e21_V_per_m2": -1.18, "asymmetry": 0.27}, "Rh2": {"Vzz_1e21_V_per_m2": -1.03, "asymmetry": 0.24}, "Ga1": {"Vzz_1e21_V_per_m2": 4.97, "asymmetry": 0.82, "Vzz_axis": "along a", "isotope": "69Ga", "quadrupole_coupling_size_MHz": 20.6, "highest_NQR_line_MHz": 11.4}, "Ga2": {"Vzz_1e21_V_per_m2": 10.4, "asymmetry": 0.12, "Vzz_axis": "at 80° to its shortest bond (to Rh)", "isotope": "69Ga", "quadrupole_coupling_size_MHz": 42.9, "highest_NQR_line_MHz": 21.5}, "Ga3": {"Vzz_1e21_V_per_m2": 4.99, "asymmetry": 0.52, "Vzz_axis": "at 90° to its shortest bond (to Rh)", "isotope": "69Ga", "quadrupole_coupling_size_MHz": 20.6, "highest_NQR_line_MHz": 10.8}, "Ga4": {"Vzz_1e21_V_per_m2": 6.71, "asymmetry": 0.26, "Vzz_axis": "at 65° to its shortest bond (to Rh)", "isotope": "69Ga", "quadrupole_coupling_size_MHz": 27.7, "highest_NQR_line_MHz": 14.0}}}, "ground_state": {"method": "r²SCAN", "program": "dft", "energy_above_hull_meV_per_atom": 0, "magnetic_order": "antiferromagnetic"}, "notes_on_the_results": {"notes": ["By Löwdin's projections, Ga2's p orbital along the axis of Vzz holds 0.53 electrons, and the two across it 0.74 each on average; Ga3's p orbital along the axis of Vzz holds 0.63 electrons, and the two across it 0.71 each on average; Ga4's p orbital along the axis of Vzz holds 0.61 electrons, and the two across it 0.73 each on average. These counts move charge from anions to cations, so they compare only between sites with like neighbours, and to about 0.03 electron. In our tests such counts followed large changes of a gradient, but not always those of about 10%.", "At Eu, Rh1 and Rh2, a coarser mesh of k-points may change the gradient by up to a quarter, or by 0.04 × 10²¹ V/m² where it is small.", "Where the asymmetry is near 1, Vzz's sign and axis say little."]}, "run_times": {"this_property": ["r²SCAN single point with electric field gradients, 2 runs (28 atoms, spin-polarised): 3.5 min (144 k-points) and 7.2 min (240 k-points) on 16 vCPUs (AMD EPYC).", "r²SCAN single point (28 atoms, 192 k-points, spin-polarised): 5.7 min on 16 vCPUs (AMD EPYC).", "Together these used 4.4 vCPU-hours."]}}